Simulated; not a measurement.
{"formula": "HfPd9Al2", "space_group": "P4/mmm", "property": "relaxed structure and formation energy", "method": {"name": "r²SCAN", "program": "dft", "known_error": "On alloys and other crystals with few anions or none in our tests, it missed measured formation enthalpies by 0.05 eV per atom and volumes by 1.5% on average. Its competing phases and elements may have used any of our builds. Put on one zero, their energies agreed within 0.13 meV per atom in nine of ten, but about one magnetic run in fifty ended in another state."}, "notes": ["A learned potential took the relaxation's first steps, and DFT finished it. No distortion of lower symmetry was looked for, except any that an order of spins or orbitals brings, so the crystal may be unstable against one.", "The values with spin–orbit coupling rest on a further run, with no atom moved. All the others leave it out.", "The hull is built from a list of measured and predicted phases of these elements, in the same method. Most of those were relaxed by a learned potential and then loosely by DFT, which in a few left the potential's cell as it was.", "In our tests the cohesive energies of 22 transition metals missed by 0.4 eV per atom on average, and a compound carries its elements' errors in proportion.", "The states at the Fermi level are averaged over about 0.1 eV.", "A label such as Pd1 counts that element's sites, in the structure's order.", "The formation energy is relative to hcp Hf, fcc Pd (ferromagnetic in r²SCAN, unlike the real metal; the moments lower that metal by about 10 meV per Pd atom) and fcc Al.", "Our list of phases has no other structure of this formula, so none was compared."], "structure": {"cell": {"a": 3.935, "c": 11.591}, "sites": [["Hf", "1a", 0, 0, 0], ["Pd", "1c", 0.5, 0.5, 0], ["Pd", "2e", 0, 0.5, 0.5], ["Pd", "2h", 0.5, 0.5, 0.3355], ["Pd", "4i", 0, 0.5, 0.1722], ["Al", "2g", 0, 0, 0.3411]], "relaxed_in": "r²SCAN", "before_relaxation": {"source": "a calculated one from the Alexandria database", "space_group": "P4/mmm", "cell": {"a": 3.962, "c": 11.73}, "sites": [["Hf", "1a", 0, 0, 0], ["Pd", "1c", 0.5, 0.5, 0], ["Pd", "2e", 0, 0.5, 0.5], ["Pd", "2h", 0.5, 0.5, 0.3353], ["Pd", "4i", 0, 0.5, 0.1717], ["Al", "2g", 0, 0, 0.3402]]}}, "values": {"formation_energy_eV_per_atom": -0.711, "energy_above_hull_meV_per_atom": 23, "cohesive_energy_eV_per_atom": 4.92, "band_gap_eV": 0.0, "states_at_fermi_level_per_eV_per_atom": 0.54, "unenhanced_sommerfeld_coefficient_mJ_per_K2_per_mol_of_atoms": 1.26, "density_g_per_cm3": 11.01, "volume_Å3_per_atom": 14.95, "magnetic_order": "none", "formation_energy_with_spin_orbit_eV_per_atom": -0.709, "band_gap_with_spin_orbit_eV": 0.0, "states_at_fermi_level_with_spin_orbit_per_eV_per_atom": 0.53, "dimensions_of_bonding": 3, "is_polar": false, "nearest_neighbours_Å": {"Pd–Al": 2.69, "Pd–Pd": 2.73, "Hf–Pd": 2.78}, "neighbours": {"Hf": "12 Pd (4 at 2.78 and 8 at 2.80 Å) [cuboctahedron]", "Pd1": "4 Hf at 2.78 Å and 8 Pd at 2.80 Å [cuboctahedron]", "Pd2": "4 Al at 2.69 Å and 8 Pd (4 at 2.74 and 4 at 2.78 Å) [cuboctahedron]", "Pd3": "8 Pd (4 at 2.73 and 4 at 2.74 Å) and 4 Al at 2.78 Å [cuboctahedron]", "Pd4": "8 Pd (2 at 2.73, 4 at 2.78 and 2 at 2.80 Å), 2 Al at 2.78 Å and 2 Hf at 2.80 Å [cuboctahedron]", "Al": "12 Pd (4 at 2.69 and 8 at 2.78 Å) [cuboctahedron]"}, "shortest_distances_of_other_pairs_Å": {"Al–Al": 3.68, "Hf–Hf": 3.93, "Hf–Al": 3.95}, "lowest_mixture_of_other_formulas": [{"formula": "Pd5Al2", "space_group": "Pnma", "share_of_atoms": 0.5, "formation_energy_eV_per_atom": -0.731, "structure_is_by_analogy": true}, {"formula": "Hf2Pd9Al", "space_group": "P4/mmm", "share_of_atoms": 0.286, "formation_energy_eV_per_atom": -0.813, "structure_is_by_analogy": true}, {"formula": "HfPd5", "space_group": "Cmmm", "share_of_atoms": 0.214, "formation_energy_eV_per_atom": -0.64, "structure_is_from": "the Materials Project"}], "energy_above_that_mixture_meV_per_atom": 23}, "notes_on_the_results": {"notes": ["The relaxed crystal is itself among the listed phases, one from Alexandria.", "No lower state came from starting with parallel spins."]}, "run_times": {"relaxation_and_ground_state": ["The learned potential PET-MAD, first guess at the structure, which DFT may not use (12 atoms): 19 s on 4 vCPUs (AMD EPYC).", "r²SCAN single point, 5 runs (12 atoms): from 13 s (50 k-points, spin-polarised) to 25 s (243 k-points, spin-polarised, light settings) on 4 vCPUs (AMD EPYC), summing to 97 s.", "r²SCAN relaxation (12 atoms, 196 k-points, 6 steps): 10 s on 16 vCPUs (AMD EPYC).", "r²SCAN single point with band energies (12 atoms, 256 k-points, bands at 126 k-points): 13 s on 16 vCPUs (AMD EPYC).", "r²SCAN single point with density of states (12 atoms, 128 k-points, 1,024-point k-mesh for the density of states): 22 s on 4 vCPUs (AMD EPYC).", "r²SCAN+SOC single point with density of states (12 atoms, 128 k-points, 1,024-point k-mesh for the density of states): 31 s on 16 vCPUs (AMD EPYC).", "Together these used 24 vCPU-minutes."]}}